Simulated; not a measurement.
{"formula": "Ba2Mg2Sb3", "space_group": "C2/m", "property": "Seebeck coefficient against doping and temperature", "of": {"carriers": "electrons"}, "method": {"name": "Boltzmann equation at a constant relaxation time, on r²SCAN's bands with spin–orbit coupling and without rVV10", "program": "The DFT code and BoltzTraP2 26.3.1", "known_error": "In our tests on 18 doped crystals with gaps under 1 eV in r²SCAN, it missed 76 measured coefficients by 24 μV/K in the median, and nine in ten by under 100. Our checks add no k-points between the lines that a note describes, so a value can occasionally be off by several times what they show, above all where many bands cross near an edge, as in a supercell."}, "notes": ["The undoped values hang on the gap, and the coefficient above all on the assumption that electrons and holes have the same relaxation time. At 300 K they hold only for a perfect crystal, since a real one's defects can outnumber so few carriers.", "Each mass is that of one parabolic band with as many electrons and the same conductivity or Seebeck coefficient. Those are of the electrons alone, and count the undoped crystal's own among them.", "While one sign of carrier conducts, the coefficient depends on how the relaxation time changes with energy, and not on its length. The second set of values has scattering in proportion to the density of states, which in doped crystals missed measurements by more, nearly always falling short, and sometimes had the wrong sign.", "The highest power factor is sought among the dopings of 10¹⁷ to 10²¹ per cm³ that give the coefficient the carriers' own sign, and leave the Fermi level within 0.5 eV of the gap.", "Doping only moves the Fermi level in the static crystal's bands, which is crude at 10²¹ per cm³. Phonon drag and polarons are left out, and whether the crystal can be so doped or so heated isn't calculated."], "caution": "Some of these results are doubtful; see the notes after them.", "values": {"net_doping_per_cm3": [1e+18, 1e+19, 1e+20, 1e+21], "seebeck_coefficient_microvolt_per_K": {"300 K": [-496, -299, -117, -8], "600 K": [-200, -358, -176, -35], "900 K": [22, -144, -211, -64]}, "seebeck_coefficient_with_scattering_by_density_of_states_microvolt_per_K": {"300 K": [-455, -259, -80, 24], "600 K": [-154, -315, -134, 14], "900 K": [69, -86, -167, -21]}, "seebeck_coefficient_by_axis_microvolt_per_K": {"best conducting": {"300 K": [-499, -302, -123, 3], "600 K": [-160, -364, -185, -19], "900 K": [56, -118, -215, -47]}, "second": {"300 K": [-489, -292, -107, -32], "600 K": [-286, -348, -159, -66], "900 K": [-49, -202, -203, -96]}, "third": {"300 K": [-529, -330, -128, -75], "600 K": [-113, -355, -178, -74], "900 K": [-11, -109, -229, -76]}}, "conductivity_over_relaxation_time_1e18_per_ohm_m_s": {"300 K": [0.052, 0.51, 4.6, 15], "600 K": [0.089, 0.41, 3.6, 15], "900 K": [0.54, 0.6, 2.8, 14]}, "conductivity_over_relaxation_time_by_axis_1e18_per_ohm_m_s": {"best conducting": {"300 K": [0.086, 0.85, 7.8, 32], "600 K": [0.16, 0.71, 6.5, 30], "900 K": [1.1, 1.1, 5.2, 27]}, "second": {"300 K": [0.064, 0.63, 5.5, 10], "600 K": [0.09, 0.46, 3.9, 13], "900 K": [0.47, 0.57, 2.9, 14]}, "third": {"300 K": [0.0055, 0.056, 0.61, 1.6], "600 K": [0.013, 0.051, 0.46, 2.0], "900 K": [0.08, 0.088, 0.37, 2.1]}}, "undoped_seebeck_coefficient_microvolt_per_K": {"300 K": -11, "600 K": 26, "900 K": 44}, "undoped_seebeck_coefficient_with_scattering_by_density_of_states_microvolt_per_K": {"300 K": -47, "600 K": 61, "900 K": 88}, "undoped_seebeck_coefficient_by_axis_microvolt_per_K": {"best conducting": {"300 K": 97, "600 K": 75, "900 K": 77}, "second": {"300 K": -231, "600 K": -71, "900 K": -26}, "third": {"300 K": 48, "600 K": -22, "900 K": -2}}, "undoped_conductivity_over_relaxation_time_1e18_per_ohm_m_s": {"300 K": 0.00038, "600 K": 0.081, "900 K": 0.54}, "undoped_conductivity_over_relaxation_time_by_axis_1e18_per_ohm_m_s": {"best conducting": {"300 K": 0.00071, "600 K": 0.16, "900 K": 1.1}, "second": {"300 K": 0.00037, "600 K": 0.074, "900 K": 0.47}, "third": {"300 K": 6.5e-05, "600 K": 0.013, "900 K": 0.08}}, "undoped_carriers_of_each_sign_per_cm3": {"300 K": 3700000000000000.0, "600 K": 9.6e+17, "900 K": 7.9e+18}, "fermi_level_above_the_conduction_band_bottom_eV": {"300 K": [-0.09, -0.03, 0.06, 0.28], "600 K": [-0.21, -0.11, 0.02, 0.26], "900 K": [-0.24, -0.19, -0.03, 0.24]}, "conductivity_mass_in_electron_masses": {"300 K": [0.55, 0.55, 0.61, 1.9], "600 K": [0.7, 0.71, 0.78, 1.9], "900 K": [0.93, 0.94, 1.0, 2.0]}, "seebeck_mass_in_electron_masses": {"300 K": [1.0, 1.0, 0.94, null], "600 K": [0.89, 0.88, 0.83, 0.58], "900 K": [0.83, 0.83, 0.81, 0.73]}, "highest_power_factor_over_relaxation_time_1e10_W_per_m_K2_s": {"300 K": 6.9, "600 K": 11, "900 K": 13}, "doping_at_that_power_factor_per_cm3": {"300 K": 5e+19, "600 K": 9e+19, "900 K": 2e+20}, "seebeck_coefficient_at_that_power_factor_microvolt_per_K": {"300 K": -162, "600 K": -182, "900 K": -175}, "gap_of_these_bands_eV": 0.47}, "structure": {"cell": {"a": 18.174, "b": 4.817, "c": 13.476, "beta": 126.14}, "sites": [["Ba", "4i", 0.1088, 0, 0.4554], ["Ba", "4i", 0.2327, 0, 0.8346], ["Mg", "4i", 0.0855, 0, 0.1526], ["Mg", "4i", 0.4636, 0, 0.1847], ["Sb", "4i", 0.111, 0, 0.9598], ["Sb", "4i", 0.3466, 0, 0.6992], ["Sb", "4i", 0.4252, 0, 0.3727]], "relaxed_in": "r²SCAN+rVV10", "starting_structure": "a calculated one from the Alexandria database"}, "ground_state": {"method": "r²SCAN+rVV10", "program": "dft", "energy_above_hull_meV_per_atom": 0, "magnetic_order": "none"}, "notes_on_the_results": {"notes": ["The undoped crystal's own electrons and holes change the coefficient by 10 μV/K or more up to 10¹⁹ per cm³ at 600 K and up to 10¹⁹ at 900 K, and the second set's often at heavier doping and lower temperature too. Those values, of which some even have their sign reversed, hang on the gap, and on giving electrons and holes the same relaxation time. r²SCAN usually makes a gap too narrow. HSE06 gives these bands a gap of 0.68 eV.", "The bands have a gap of 0.47 eV, against a gap of 0.50 eV without spin–orbit coupling.", "Within 0.3 eV of their bottom, the conduction bands have minima at the zone-boundary point k = (1, 0, −0.5) (one valley) and at the zone-boundary point k = (1, 0, 0) (one valley, 0.24 eV higher). Here k is in the reciprocal axes of the conventional cell. Valleys with a barrier of under 15 meV between them count as one. Where two bands cross, the interpolation can make the crossing look like a valley.", "The sums count the calculated bands' states within 1.2 eV of the band edges, with BoltzTraP2's limit on the Fermi function's argument (fd._FD_XMAX) set to 60. For the second set, our script finds the mean squared velocity at each energy in bins of 0.005 meV, on up to eight randomly shifted k-meshes.", "BoltzTraP2 interpolated the bands from 736 k-points that symmetry leaves distinct, and misses further points near the edges by about 1 meV. The crystal's lattice planes lie up to 10.9 Å apart, so each k-point near a band edge was put on a line of 16 across the zone, at right angles to those planes. As a check, the sums were repeated with lines of half as many, and with a Fourier series that is smoother from one line to the next, each time with other random shifts. That changes the given tables of Seebeck coefficients and conductivities by 2% or less, with a coefficient's size taken as at least 86 μV/K and at most 500. A Seebeck mass is also null where the coefficient is under 10 μV/K in size.", "The values without an axis are for grains of all orientations side by side. In so low a symmetry the axes are the conductivity's principal ones, which are found anew at each doping and temperature. It can conduct under 5% as well along the third as it does at best, so the coefficient there is of little use, and a few carriers of the other sign can set it.", "The remaining notes are on the crystal's structure and ground state.", "In r²SCAN+rVV10, a gap as narrow as this crystal's is often half the real one, or less."]}, "run_times": {"this_property": ["r²SCAN single point, 2 runs (14 atoms): 13 s (24 k-points) and 26 s (80 k-points) on 4 vCPUs (AMD EPYC).", "r²SCAN single point with band energies, 3 runs (14 atoms, 60 k-points): from 7 s (bands at 22 k-points) to 22 s (bands at 89 k-points) on 16 vCPUs (AMD EPYC), summing to 37 s.", "r²SCAN+SOC single point with band energies, 3 runs (14 atoms, 40 k-points): from 53 s (bands at 28 k-points) to 92 s (bands at 60 k-points) on 16 vCPUs, summing to 3.4 min.", "r²SCAN+SOC single point with band energies, 3 runs (14 atoms, 40 k-points): from 5.3 min to 7.4 min (both of those: bands at 190 k-points) on 16 vCPUs (Intel Xeon), summing to 18 min.", "BoltzTraP2, band interpolation and Boltzmann transport, 3 runs (14 atoms, 10 bands): from 6 s (374 irreducible k-points) to 10 s (736 irreducible k-points) on 4 vCPUs (AMD EPYC), summing to 24 s.", "BoltzTraP2, band interpolation and search for valleys (14 atoms, 10 bands, 173 irreducible k-points): 2 s on 4 vCPUs (AMD EPYC).", "Together these used 6.1 vCPU-hours."]}}